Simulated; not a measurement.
{"formula": "C4H14Na2O9S4", "space_group": "Pc", "property": "effective masses", "method": {"name": "r²SCAN+rVV10 without spin–orbit coupling or phonons, as the bare bands' conductivity masses, averaged over each edge's carriers at 300 K", "program": "The DFT code and BoltzTraP2 26.3.1"}, "notes": ["A carrier's mass is the harmonic mean over directions.", "The distance to the next band is the least at one k-point, among the states within 0.1 eV of the edge.", "A density-of-states mass gives the effective density of states at 300 K, and can lie under the conductivity mass where a band isn't parabolic.", "Values are capped at 50 mₑ. A heavier mass is only rough, and the interpolation's noise can make it far too light.", "Coordinates of k are in the reciprocal axes of the conventional cell.", "The remaining notes are on the crystal's structure and ground state.", "The gap in r²SCAN+rVV10 is typically 20 to 30% too narrow, by our tests."], "caution": "Some of these results are doubtful; see the notes after them.", "structure": {"cell": {"a": 11.183, "b": 10.583, "c": 5.689, "beta": 95.68}, "sites": [["Na", "2a", 0, 0.0927, 0], ["Na", "2a", 0.0301, 0.4079, 0.2372], ["H", "2a", 0.1666, 0.0958, 0.423], ["H", "2a", 0.1986, 0.0288, 0.7977], ["H", "2a", 0.2842, 0.2978, 0.2698], ["H", "2a", 0.2988, 0.4725, 0.9675], ["H", "2a", 0.3899, 0.3715, 0.8086], ["H", "2a", 0.4302, 0.3583, 0.2588], ["H", "2a", 0.5759, 0.4779, 0.7419], ["H", "2a", 0.644, 0.3924, 0.5825], ["H", "2a", 0.6354, 0.1191, 0.4075], ["H", "2a", 0.6497, 0.3116, 0.1391], ["H", "2a", 0.7312, 0.0359, 0.2295], ["H", "2a", 0.7359, 0.2204, 0.959], ["H", "2a", 0.8304, 0.5265, 0.9382], ["H", "2a", 0.8595, 0.4015, 0.8101], ["C", "2a", 0.3199, 0.3743, 0.9297], ["C", "2a", 0.3581, 0.3058, 0.1586], ["C", "2a", 0.667, 0.2153, 0.0823], ["C", "2a", 0.7058, 0.1292, 0.2885], ["O", "2a", 0.104, 0.2812, 0.9448], ["O", "2a", 0.1416, 0.4136, 0.6092], ["O", "2a", 0.135, 0.0323, 0.3095], ["O", "2a", 0.2246, 0.2009, 0.6423], ["O", "2a", 0.5863, 0.4612, 0.5771], ["O", "2a", 0.7923, 0.3056, 0.5726], ["O", "2a", 0.8766, 0.0937, 0.6319], ["O", "2a", 0.8917, 0.463, 0.9264], ["O", "2a", 0.9231, 0.2195, 0.2937], ["S", "2a", 0.1875, 0.3119, 0.77], ["S", "2a", 0.4076, 0.1425, 0.1304], ["S", "2a", 0.5351, 0.1565, 0.901], ["S", "2a", 0.8346, 0.1906, 0.4586]], "relaxed_in": "r²SCAN+rVV10", "starting_structure": "a measured one from the Crystallography Open Database"}, "values": {"electron_mass_mₑ": 21, "electron_masses_by_direction_mₑ": {"at 2° from c": 9.7, "along b": 32, "at 2° from the normal to the bc plane": "over 50"}, "electron_density_of_states_mass_mₑ": 13, "effective_density_of_conduction_states_at_300_K_per_cm3": 1.2e+21, "conduction_bottom_at": "near k = (0.02, 0.45, 0.38)", "distance_to_the_next_conduction_band_eV": 0.0, "hole_mass_mₑ": 20, "hole_masses_by_direction_mₑ": {"along c": 6.8, "along b": "over 50", "normal to the bc plane": "over 50"}, "hole_density_of_states_mass_mₑ": 16, "effective_density_of_valence_states_at_300_K_per_cm3": 1.7e+21, "valence_top_at": "near k = (0.02, 0.45, 0.38)", "distance_to_the_next_valence_band_eV": 0.0}, "ground_state": {"method": "r²SCAN+rVV10", "program": "dft", "energy_above_hull_meV_per_atom": 80, "magnetic_order": "none"}, "notes_on_the_results": {"notes": ["Electrons, whose edge lies at a point near k = (0.02, 0.45, 0.38): 9.73 mₑ at 2° from c, 32.3 along b and 88 at 2° from the normal to the bc plane, with a harmonic mean of 20.7. Their density-of-states mass, with all bands and valleys, is 13.4 mₑ. At the edge's own wavevector, the next band lies 0.03 eV higher. Among the states within 0.1 eV of the edge, that vertical distance falls to zero.", "Holes, whose edge lies at a point near k = (0.02, 0.45, 0.38): 6.80 mₑ along c, 440 along b and 1200 normal to the bc plane, with a harmonic mean of 20.0. Their density-of-states mass, with all bands and valleys, is 16.4 mₑ. At the edge's own wavevector, the next band lies 0.14 eV lower. Among the states within 0.1 eV of the edge, that vertical distance falls to zero.", "A check of the slopes at some points suggests that the interpolation makes the holes about 9% too heavy."], "on_the_method": {"known_error": "We have no test on bands as narrow as its electrons' and holes', whose masses depend strongly on the functional, and whose real carriers often hop as small polarons."}}, "run_times": {"this_property": ["r²SCAN+rVV10 single point with band energies, 6 runs (66 atoms, 16 k-points): from 20 s (bands at 2 k-points) to 5.1 min (bands at 320 k-points) on 16 vCPUs (AMD EPYC), summing to 14 min.", "BoltzTraP2, band interpolation and Boltzmann transport (66 atoms, 6 bands, 270 irreducible k-points): 3 s on 4 vCPUs (Intel Xeon).", "Together these used 3.7 vCPU-hours."]}}